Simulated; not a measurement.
{"formula": "RbAg3Br4", "space_group": "I-42m", "property": "spin–orbit splittings at the band edges", "method": {"name": "r²SCAN with spin–orbit coupling", "program": "dft", "known_error": "In our tests on 11 semiconductors with no atom heavier than tellurium, r²SCAN's split-off energies were typically 5% under the measured ones (in Carrier and Wei, arXiv:cond-mat/0403409), while its gaps are usually too narrow, and its spin splittings have had only one test against measurement (Sakano et al., arXiv:1205.3005)."}, "notes": ["The bands, and so the gap, were made self-consistent with spin–orbit coupling, with no atom moved.", "Coordinates of k are in the reciprocal axes of the conventional cell.", "The remaining notes are on the crystal's structure and ground state.", "r²SCAN+rVV10 puts Cu's and Ag's filled d levels too high, so such a compound's gap is typically 1 to 2 eV too narrow, and can close."], "values": {"r²SCAN_gap_without_the_coupling_eV": 1.21, "r²SCAN_gap_with_the_coupling_eV": 1.19, "valence_top_at": "zone-boundary point k = (0, 0, 1)", "conduction_bottom_at": "Γ", "valence_spin_splitting_meV": 0, "valence_spin_splitting_coefficient_α_eV_Å": 0.11, "conduction_spin_splitting_meV": 0, "conduction_spin_splitting_coefficient_α_eV_Å": "under 0.05"}, "structure": {"cell": {"a": 7.493, "c": 8.131}, "sites": [["Rb", "2a", 0, 0, 0], ["Ag", "2b", 0, 0, 0.5], ["Ag", "4d", 0, 0.5, 0.25], ["Br", "8i", 0.2141, 0.2141, 0.3252]], "relaxed_in": "r²SCAN+rVV10", "starting_structure": "a calculated one from the Alexandria database"}, "ground_state": {"method": "r²SCAN+rVV10", "program": "dft", "energy_above_hull_meV_per_atom": 51, "magnetic_order": "none"}, "notes_on_the_results": {"notes": ["Without the coupling, neither edge is a threefold level that lies clear of the other bands, so no split-off energy is given.", "Spins at the valence edge: the band's two branches lie within 1 meV of each other. Near the zone-boundary point k = (0, 0, 1) they part by 2αk, with a linear coefficient α of 0.11 eV Å across [0 0 1] and next to nothing along it. The spins turn the opposite way to k as k goes round the point, in Dresselhaus's pattern. Their component along any one axis makes up at most 50% of their squared length, with each direction of k weighted by its splitting squared. Rashba's pattern makes up 0% of the spins' squared length, with the same weights.", "Spins at the conduction edge: the band's two branches lie within 1 meV of each other. Near Γ they have no splitting that is linear in k, or one with a coefficient under 0.05 eV Å. The fit gives about 0.020, which is too small to be resolved here."]}, "run_times": {"this_property": ["r²SCAN single point, 2 runs (8 atoms): 7 s (45 k-points) and 24 s (192 k-points) on 4 vCPUs (Intel Xeon).", "r²SCAN single point with band energies, 2 runs (8 atoms, 45 k-points): 6 s (bands at 6 k-points) and 23 s (bands at 34 k-points) on 4 vCPUs (Intel Xeon).", "r²SCAN+SOC single point with band energies (8 atoms, 45 k-points, with a search for the band edges over many further k-points): 33 s on 16 vCPUs (Intel Xeon).", "Together these used 13 vCPU-minutes."]}}